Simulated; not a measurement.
{"formula": "Al2Ge2O7", "space_group": "C2/c", "property": "point defect", "of": {"defect": "O vacancy", "site": ["O", "4e", 0, 0.6657, 0.25]}, "method": {"name": "DD-RSH-CAM supercell at one k-point, with the atoms held where r²SCAN left them after a search in PBEsol, and corrected for its size", "program": "VASP 6.6.1, with our DFT code for the band gap and the permittivities, and pydefect 0.10.1 for the correction", "known_error": "Seven anion vacancies' levels were 0.2 eV from measured ones on average."}, "notes": ["Only the nearest neighbours are listed, so longer bonds may be left out.", "In our tests on nine oxides of Zn, Cd or main-group metals, DD-RSH-CAM's gap was always wider than the measured one, by 0.7 eV on average. So this gap may be too wide, and levels may lie nearer one edge or both than is given.", "The remaining notes are on the crystal's structure and ground state.", "The gap in r²SCAN is typically 20 to 30% too narrow, by our tests."], "caution": "Some of these results are doubtful; see the notes after them.", "values": {"host_band_gap_eV": 7.94, "stable_charges": [2, 0, -1, -2], "transition_levels": [{"charges": "+2/0", "above_valence_band_eV": 4.08, "below_conduction_band_eV": 3.87}, {"charges": "0/-1", "above_valence_band_eV": 7.02, "below_conduction_band_eV": 0.92}, {"charges": "-1/-2", "above_valence_band_eV": 7.56, "below_conduction_band_eV": 0.39}]}, "structure": {"cell": {"a": 7.159, "b": 7.742, "c": 9.716, "beta": 110.5}, "sites": [["Al", "8f", 0.1706, 0.0769, 0.4788], ["Ge", "8f", 0.2406, 0.2518, 0.7945], ["O", "4e", 0, 0.6657, 0.25], ["O", "8f", 0.1008, 0.0831, 0.1026], ["O", "8f", 0.2111, 0.2723, 0.3714], ["O", "8f", 0.2135, 0.4314, 0.1016]], "relaxed_in": "r²SCAN", "starting_structure": "a measured one from the Crystallography Open Database"}, "ground_state": {"method": "r²SCAN", "program": "our DFT code", "energy_above_hull_meV_per_atom": 28, "magnetic_order": "none"}, "notes_on_the_results": {"notes": ["Charges from +2 to −2 were calculated, in a supercell of 88 atoms whose images lie 9.8 Å apart. There, at one mean-value k-point, away from Γ, VASP relaxed 16 defect structures with PBEsol, and then, with r²SCAN, the best at each charge that the defect held. A relaxation stops, often at its first step in the second functional, once it is predicted to gain under 4 meV more in the first or 8 meV in the second, and that gain is counted. One that runs out of steps may have up to 50 meV left. The size correction (after Kumagai and Oba) uses a static permittivity of 6.1 to 9.1 by axis. Of three sites it is on the one that is lowest at a charge of +2, by 0.62 and 0.85 eV in PBEsol. Its other charges were started only there, and on another site its levels may differ. Of the four sites that O has, only three were calculated.", "VASP then ran DD-RSH-CAM on five of the defect's structures and on the perfect cell, with the atoms held. Those are the states that were stable in r²SCAN or might become so, and the hybrid hasn't tested any other charge. The valence-band top is the perfect cell's highest level, moved by r²SCAN's step from its k-point to the true top, and the gap of 7.9 eV is DD-RSH-CAM's by our DFT code. DD-RSH-CAM's share of exact exchange falls from 100% at short range to 34% at long range, which is the inverse of the crystal's electronic permittivity, and is half way between at 0.3 Å.", "As the Fermi level rises through the gap, the defect's charge goes from +2 to 0, then −1, then −2. (+2/0) lies 4.08 eV above the valence-band top and 3.87 eV below the conduction-band bottom. It takes more than one electron at once (negative U), and there the charge +1 lies 1.66 eV higher. (0/−1) lies 7.02 eV above the valence-band top and 0.92 eV below the conduction-band bottom. (−1/−2) lies 7.56 eV above the valence-band top and 0.39 eV below the conduction-band bottom.", "Counting from the valence-band top, the study from r²SCAN's energies, in HSE06's gap of 5.6 eV, has (+2/0) at 2.25 eV; (0/−1) at 5.09 eV. That puts (+2/0) 3.37 eV and (0/−1) 0.53 eV below HSE06's conduction-band bottom.", "At a charge of +2, one Ge atom nearby moves 1.0 Å away from the site, and then has 4 O at 1.68 to 1.94 Å, while one other Ge atom moves 1.0 Å away from the site. At a charge of 0, its 2 nearest Ge (at first 1.74 Å away) move about 0.35 Å inwards. At a charge of −1, with one unpaired electron and 56% of the atoms' spin on two Ge, its 2 nearest Ge (at first 1.74 Å away) move about 0.2 Å inwards. At a charge of −2, its 2 nearest Ge (at first 1.74 Å away) move about 0.1 Å inwards.", "At a charge of 0, DD-RSH-CAM leaves a force of 1.2 eV/Å, net of any in the perfect cell, on an atom, so that state might gain up to some tenths of an eV by relaxing."]}, "run_times": {"this_property": ["Our DFT code, r²SCAN DFPT permittivity and Born charges with their ground state (22 atoms, 45 k-points, further k-points of its own for the field's response): 11 s on 16 vCPUs (AMD EPYC).", "Our DFT code, RPA@r²SCAN dielectric matrix at one q-point with its ground state (22 atoms, 3 k-points, 1,052 empty bands, 150 eV screening cutoff): 20 s on 16 vCPUs (AMD EPYC).", "Our DFT code, DD-RSH-CAM single point (22 atoms, 30 k-points): 47 s on 16 vCPUs (AMD EPYC).", "Our DFT code, DD-RSH-CAM's screened stand-in single point with band energies (22 atoms, 30 k-points, bands at 1 k-point): 60 s on 16 vCPUs (AMD EPYC).", "Our DFT code, r²SCAN single point (22 atoms, 45 k-points): 7 s on 4 vCPUs (AMD EPYC 9R45).", "Our DFT code, HSE06 single point with band energies (22 atoms, 30 k-points, bands at 1 k-point): 48 s on 16 vCPUs (AMD EPYC).", "Our DFT code, r²SCAN single point with band energies (22 atoms, 75 k-points, bands at 4 k-points): 14 s on 4 vCPUs (AMD EPYC).", "Our DFT code, r²SCAN DFPT Γ-point phonons, permittivity and Born charges with their ground state (22 atoms, 45 k-points, further k-points of its own for the field's response): 35 s on 16 vCPUs (AMD EPYC).", "pydefect, finite-size charge corrections, 20 runs: 2 to 3 s each on 4 vCPUs, summing to 42 s.", "Its runs, timed or not, include those on the perfect crystal, and the semilocal search for the defect's structures."]}}